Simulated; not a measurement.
{"formula": "Na3LiZnTeO6", "space_group": "C2", "property": "lattice thermal conductivity", "of": {"temperature_K": 300}, "method": {"name": "the phonons' Boltzmann equation with three-phonon, four-phonon and isotope scattering, and wave-like tunnelling between branches, on forces from r²SCAN", "program": "The DFT code, phono3py 4.13 and FourPhonon 1.3, with our own scripts for the force constants", "known_error": "In our test of r²SCAN near 300 K on 44 crystals that are bonded in three dimensions, it lay typically 13% above single crystals' measured values and 50% above polycrystals', and one in ten was off by a factor of 2."}, "notes": ["Na and Li are ordered here on sites with like surroundings, over which a real sample may mix them at random. The conductivity is the ordered model's. Scattering by disorder is left out, so the disordered alloy's may be several times lower, above all where it mixes unlike masses.", "The conductivity is a mean over directions, for the perfect lattice as it is at 0 K, whether or not that survives to this temperature.", "The force constants were fitted to the forces in 142 randomly displaced supercells, with Born charges found by perturbation theory with r²SCAN.", "The strongest bonds set the cubic forces' share, which says little of a loosely held atom.", "The carriers' medians are weighted by the heat that each mode carries, and that of the free path needn't be the product of the other two. These medians follow whichever modes still carry the heat, so more scattering can raise them.", "Branches are counted from the lowest at each wavevector.", "The phonons' mesh has 810 wavevectors, and a listed mode's share of the heat is that of all its equivalent wavevectors together. The modes nearest Γ also stand for the longer waves that the mesh misses, so their shares, and those of the lowest frequencies, depend on the mesh.", "Tunnelling between branches is in the conductivity, and is left out of the shares of the heat and of the medians.", "An element's sites are numbered in the order in which the structure lists them.", "Wavevectors q are in the reciprocal axes of the conventional cell.", "The values leave out spin–orbit coupling.", "The remaining notes are on the crystal's structure and ground state.", "The gap in r²SCAN is typically 20 to 30% too narrow, by our tests."], "values": {"conductivity_W_per_m_K": 3.6, "conductivity_by_axis_W_per_m_K": {"a": 3.7, "b": 3.6, "c": 3.4}, "isotopically_pure_conductivity_W_per_m_K": 3.6, "conductivity_in_100_nm_grains_W_per_m_K": 2.7, "conductivity_by_axis_within_one_100_nm_grain_W_per_m_K": {"a": 2.9, "b": 2.7, "c": 2.5}, "frequency_below_which_heat_is_carried_in_100_nm_grains_cm-1": {"50%": 82, "90%": 215}, "percent_of_heat_by_the_lowest_three_branches_in_100_nm_grains": 76, "lattice_thermal_diffusivity_mm2_per_s": 1.2, "isochoric_heat_capacity_MJ_per_m3_K": 3.02, "heat_carriers": {"median_free_path_nm": 25, "median_speed_km_per_s": 3.5, "median_lifetime_ps": 6.1, "percent_of_heat_capacity_that_carries_half_the_heat": 0.56}, "frequency_below_which_heat_is_carried_cm-1": {"50%": 67, "90%": 179}, "percent_of_heat_by_frequency_cm-1": {"0 to 50": 33, "50 to 100": 42, "100 to 150": 12, "150 to 200": 4, "200 to 250": 2, "250 to 300": 2, "over 300": 4}, "percent_of_heat_by_branch": {"1": 17, "2": 38, "3": 28, "4": 4, "5": 2, "6": 1, "7 to 36": 11}, "modes_that_carry_the_most_heat": [{"branch": 3, "at": "q = (0, 0, 1/9)", "equivalent_wavevectors": 2, "frequency_cm-1": 45, "speed_km_per_s": 6.3, "lifetime_ps": 28, "percent_of_heat": 4.6}, {"branch": 2, "at": "q = (0, 1/5, 1/9)", "equivalent_wavevectors": 4, "frequency_cm-1": 41, "speed_km_per_s": 3.9, "lifetime_ps": 31, "percent_of_heat": 3.6}, {"branch": 3, "at": "q = (1/9, 0, 0)", "equivalent_wavevectors": 2, "frequency_cm-1": 47, "speed_km_per_s": 6.3, "lifetime_ps": 21, "percent_of_heat": 3.5}, {"branch": 3, "at": "q = (0, 1/5, 0)", "equivalent_wavevectors": 2, "frequency_cm-1": 47, "speed_km_per_s": 6.3, "lifetime_ps": 16, "percent_of_heat": 2.9}, {"branch": 2, "at": "q = (1/9, 1/5, 0)", "equivalent_wavevectors": 4, "frequency_cm-1": 39, "speed_km_per_s": 3.7, "lifetime_ps": 27, "percent_of_heat": 2.9}, {"branch": 3, "at": "q = (1/9, 1/5, −1/9)", "equivalent_wavevectors": 4, "frequency_cm-1": 67, "speed_km_per_s": 5.8, "lifetime_ps": 8.7, "percent_of_heat": 2.2}, {"branch": 2, "at": "q = (1/9, 0, −1/9)", "equivalent_wavevectors": 2, "frequency_cm-1": 33, "speed_km_per_s": 3.8, "lifetime_ps": 34, "percent_of_heat": 2.1}, {"branch": 1, "at": "q = (1/9, 0, −1/9)", "equivalent_wavevectors": 2, "frequency_cm-1": 30, "speed_km_per_s": 3.6, "lifetime_ps": 36, "percent_of_heat": 2.1}], "heat_capacity_weighted_anharmonic_linewidth_percent_of_frequency": 3.2, "cubic_forces_at_classical_thermal_displacements_percent_of_harmonic": 16, "four_phonon_percent_of_heat_carrying_phonons_scattering": 12, "tunnelling_percent_of_conductivity": 10}, "structure": {"cell": {"a": 5.335, "b": 9.2, "c": 5.606, "beta": 108.7}, "sites": [["Na", "2a", 0, 0, 0], ["Na", "2a", 0, 0.3184, 0], ["Na", "2a", 0, 0.6713, 0], ["Li", "2b", 0, 0.1623, 0.5], ["Zn", "2b", 0, 0.8309, 0.5], ["Te", "2b", 0, 0.4961, 0.5], ["O", "4c", 0.2149, 0.6501, 0.706], ["O", "4c", 0.2253, 0.3463, 0.7072], ["O", "4c", 0.2331, 0.4929, 0.2955]], "relaxed_in": "r²SCAN", "starting_structure": "a calculated one from the Open Quantum Materials Database"}, "ground_state": {"method": "r²SCAN", "program": "dft", "energy_above_hull_meV_per_atom": 0, "magnetic_order": "none"}, "notes_on_the_results": {"notes": ["The conductivity would be 18% higher without four-phonon scattering, and unchanged in the relaxation-time approximation.", "Our own correction for the longest sound waves, which phono3py's mesh samples poorly, gives 14% of the conductivity.", "The grains' walls are taken to scatter every phonon. The conductivity in grains includes 0.36 W/(m K) of tunnelling, which was calculated again with the walls' scattering added to the modes' widths. The values by axis within one grain include tunnelling.", "Tunnelling isn't calculated again for the mean values without four-phonon scattering and with one isotope of each element, but is held at 0.35 W/(m K).", "By the fitted force constants, the lowest optical mode at Γ is 115 cm⁻¹, with 73% of its kinetic energy on Na (64% on Na1) and 15% on Zn; and the lowest mode of the waves that double the cell, at q = (0, 0, 1/2), is 77 cm⁻¹, moving the atoms mostly along b, with 43% of its kinetic energy on Te, 29% on Zn and 23% on O. A mode can be low because its atoms are heavy, so these shares needn't show which atom is held most loosely.", "A separate calculation of its harmonic spectrum, by frozen waves, found no imaginary mode at its own wavevectors."]}, "run_times": {"this_property": ["Drawing of randomly displaced supercells: 1 s on 4 vCPUs (AMD EPYC).", "r²SCAN single point, 50 runs: from 4 s (60 atoms, 9 k-points) to 20 s (60 atoms, 12 k-points) on 16 vCPUs, summing to 9.3 min.", "r²SCAN single point, 96 runs: from 12 s (36 atoms, 6 k-points) to 43 s (48 atoms, 9 k-points) on 4 vCPUs (Intel Xeon), summing to 42 min.", "r²SCAN DFPT permittivity and Born charges with their ground state (12 atoms, 84 k-points, further k-points of its own for the field's response): 11 s on 16 vCPUs (Intel Xeon).", "phono3py and FourPhonon, phonon Boltzmann transport with three-phonon scattering and randomly sampled four-phonon processes, after a fit of force constants to given forces (12 atoms, 810 three-phonon q-points): 8.4 min on 16 vCPUs (AMD EPYC).", "Together these used 7.6 vCPU-hours."]}}